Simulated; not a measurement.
{"formula": "YSn3Se6", "space_group": "P2_1/m", "property": "plasma frequency and Fermi velocity", "method": {"name": "r²SCAN+rVV10", "program": "The DFT code and BoltzTraP2 26.3.1", "known_error": "In our tests on 28 metals, its plasma frequencies missed the measured ones by 13% in the median and were mostly too high, most of all in the magnets Fe and FeSn, at 1.7 and 2.6 times the measured."}, "notes": ["BoltzTraP2 interpolated the bands from 325 irreducible k-points. The sums over the Fermi surface are at 300 K, without spin–orbit coupling. The plasma frequency is Drude's, unscreened. All electrons are taken to have one mean free path λ, which isn't calculated. Correlations that make electrons heavier are left out."], "caution": "The crystal's structure or ground state is in some doubt; see the notes after the results.", "structure": {"cell": {"a": 11.86, "b": 3.981, "c": 11.993, "beta": 113.32}, "sites": [["Y", "2e", 0.2071, 0.25, 0.0549], ["Sn", "2e", 0.3528, 0.25, 0.4757], ["Sn", "2e", 0.6216, 0.25, 0.161], ["Sn", "2e", 0.9494, 0.25, 0.7105], ["Se", "2e", 0.1193, 0.25, 0.4634], ["Se", "2e", 0.2175, 0.25, 0.7987], ["Se", "2e", 0.5588, 0.25, 0.3503], ["Se", "2e", 0.5951, 0.25, 0.9309], ["Se", "2e", 0.7446, 0.25, 0.7523], ["Se", "2e", 0.9732, 0.25, 0.0975]], "relaxed_in": "r²SCAN+rVV10", "starting_structure": "a calculated one from the Alexandria database"}, "values": {"plasma_frequency_eV": 1.71, "rms_fermi_velocity_1e5_m_per_s": 3.27, "resistivity_times_mean_free_path_1e-16_ohm_m2": 57.8, "lowest_plasma_frequency_eV": 1.05, "highest_plasma_frequency_eV": 2.16, "resistivity_times_mean_free_path_along_best_axis_1e-16_ohm_m2": 34.9, "resistivity_times_mean_free_path_along_worst_axis_1e-16_ohm_m2": 150}, "ground_state": {"method": "r²SCAN+rVV10", "program": "dft", "energy_above_hull_meV_per_atom": 70, "magnetic_order": "none"}, "notes_on_the_results": {"notes": ["The plasma frequency is 2.16 eV along b, 1.74 at 19° from c and 1.05 at 19° from the normal to the bc plane, with a root mean square of 1.71. On their own k-mesh, these sums have 0.27 states per eV and atom at the Fermi level.", "The resistivity times λ is 34.9 × 10⁻¹⁶ Ω m² along b, 60.2 at 18° from c and 150 at 18° from the normal to the bc plane, with a harmonic mean of 57.8.", "The remaining notes are on the crystal's structure and ground state.", "The crystal's relaxation moved far from the starting structure."]}, "run_times": {"this_property": ["r²SCAN+rVV10 single point with band energies, 5 runs (20 atoms, 90 k-points): from 33 s (bands at 46 k-points) to 1.8 min (bands at 320 k-points) on 16 vCPUs, summing to 5.4 min.", "BoltzTraP2, band interpolation and Boltzmann transport, 3 runs (20 atoms, 5 bands): from 2 s (46 irreducible k-points) to 2 s (325 irreducible k-points) on 4 vCPUs (Intel Xeon), summing to 6 s.", "Together these used 87 vCPU-minutes."]}}